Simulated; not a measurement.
{"formula": "FeBr2", "space_group": "P-3m1", "property": "relaxed structure and ground state", "method": {"name": "rev-vdW-DF2", "program": "VASP 6.6.1", "in_general": "The crystal is relaxed with density functional theory in VASP, a plane-wave PAW code, using rev-vdW-DF2, a nonlocal van der Waals functional, with spin. DFT starts from a learned potential's guess (PET-MAD or PET-OMat) where that lies near the starting structure, and from the starting structure too where the guess goes far. A few collinear magnetic orders are tried wherever a moment survives, and the relaxation keeps the starting symmetry unless such an order lowers it. All this is at 0 K, for perfectly ordered crystals, without zero-point energy, spin–orbit coupling or a Hubbard U. VASP gives the energies, forces and stresses, and our own optimiser moves the atoms and the cell, with the stress corrected for the finite cutoff.", "caveats": ["This functional's exchange is a GGA's, which makes a magnetic insulator's gap far too narrow, or closes it. In our test rev-vdW-DF2 gave NiCl₂ 1.0 eV, where HSE06 gave 4.2.", "The ground state's runs didn't search the filling of the open d or f shell, so a state of lower energy, perhaps with a gap, may have been missed."]}, "notes": ["This functional's exchange is a GGA's, which makes a magnetic insulator's gap far too narrow, or closes it. In our test rev-vdW-DF2 gave NiCl₂ 1.0 eV, where HSE06 gave 4.2."], "values": {"volume_Å3_per_atom": 24.14, "density_g_per_cm3": 4.94, "formation_energy_eV_per_atom": -0.425, "band_gap_eV": 0.0, "magnetic_order": "antiferromagnetic", "net_spin_moment_μB_per_formula_unit": 0.0, "largest_atomic_spin_moment_μB": 3.45}, "structure": {"cell": {"a": 3.677, "c": 6.186}, "sites": [["Fe", "1a", 0, 0, 0], ["Br", "2d", "1/3", "2/3", 0.2436]], "relaxed_in": "rev-vdW-DF2", "starting_structure": "a measured one from the Crystallography Open Database", "before_relaxation": {"space_group": "P-3m1", "cell": {"a": 3.776, "c": 6.227}, "sites": [["Fe", "1a", 0, 0, 0], ["Br", "2d", "1/3", "2/3", 0.2381]]}}, "measured": ["Measured at an unlisted temperature: a = 3.776 Å and c = 6.227 Å (Zeitschrift für Kristallographie - New Crystal Structures 216, 510, 2001; COD 8101148). The relaxed volume is 5.8% smaller. In the measured cell, the relaxed fractional coordinates put every atom within 0.04 Å of its measured place."], "notes_on_the_results": {"notes": ["Relaxed FeBr₂: space group P-3m1, 3 atoms in the primitive cell, 24.14 Å³ per atom, 4.94 g/cm³", "Neighbours: Fe has 6 Br at 2.60 Å [FeBr₆ octahedron]. Br has 3 Fe at 2.60 Å. The shortest Fe–Fe distance is 3.68 Å.", "The strongest bonds, judged by their lengths, form layers, and the shortest contact between those is Br–Br at 3.82 Å.", "DFT ends in this structure both from the starting structure and from a learned potential's guess.", "Formation energy: −0.425 eV per atom, from ferromagnetic bcc Fe (space group Im-3m) and solid Br₂ (space group Cmce).", "Magnetism: antiferromagnetic, with no net moment. Spins are parallel out to 3.68 Å, and opposed in all of the Fe–Fe pairs at 6.19 Å and in none at 6.37 Å. The spins form alternating (001) layers, 6.2 Å apart. The moments within atomic spheres, whose radii are about 0.4 of each atom's shortest bond and so grow with it, are Fe ±3.45, Br ±0.16 μB.", "This is the lowest state found from eight collinear starts. On the structure relaxed from parallel spins, rougher runs with fewer k-points give the states these energies in meV per Fe, by the share of Fe–Fe pairs that are opposed: this order (none at 3.68 Å, all at 6.22 Å and none at 6.37 Å), −8.0; none at 3.68 Å, half at 6.22 Å and none at 6.37 Å, −4.0; parallel, 0; 2/3 at 3.68 Å, none at 6.22 Å and 2/3 at 6.37 Å, +72. With each relaxed and with the full k-points, this state lies 8.3 meV per Fe below parallel spins. The list leaves out further states, from +73 up.", "The Fe ions lie on a symmetry axis with their d level partly filled, and no run started from a Jahn–Teller distortion that alternates from ion to ion. So rev-vdW-DF2 could have missed a gap that needs such a distortion, or an order of the orbitals or charges.", "Band gap (rev-vdW-DF2): none, so it is a metal. The density of states at the Fermi level, averaged over about 0.1 eV, is 0.78 per eV per atom."]}, "run_times": {"this_calculation": ["VASP, rev-vdW-DF2 single point, 15 runs (light settings): from 16 s (3 atoms, 240 k-points) to 4.4 min (12 atoms, 60 k-points, spin-polarised) on 16 vCPUs, summing to 21 min.", "The learned potential PET-OMat, finite-difference Hessian to precondition DFT's relaxation, 8 runs: from 8 s to 11 s (both of those: 3 atoms) on 4 vCPUs (Intel Xeon), summing to 74 s.", "VASP, rev-vdW-DF2 relaxation, 8 runs: from 49 s (3 atoms, 196 k-points, 3 steps) to 7.9 min (6 atoms, 972 k-points, spin-polarised, 3 steps) on 16 vCPUs, summing to 25 min.", "VASP, rev-vdW-DF2 single point with band energies (6 atoms, 972 k-points, bands at 127 k-points, spin-polarised): 5.3 min on 16 vCPUs (AMD EPYC).", "Together these used 14 vCPU-hours."]}}